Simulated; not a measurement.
{"formula": "Zn4MnS5", "space_group": "Cm", "property": "orbital make-up of the electronic states", "method": {"name": "r²SCAN, with Löwdin's projections of the states", "program": "our DFT code", "known_error": "In our tests on 61 crystals, our DFT code and VASP agreed within 0.05 eV on a centre and 1 point on a share nine times in ten, but another choice of orbitals often changes a share by 10 to 60% of itself, and typically moves a centre by 0.1 eV, or by 0.3 for an early metal's d and 0.7 for a metal's p."}, "notes": ["Our DFT code projects the states on free atoms' orbitals, made orthogonal by Löwdin's method, and our own script averages over energy, so counts and shares are approximate.", "A shell's centre is the mean energy of the middle 80% of its filled states, over all its element's atoms, and its marks are the means around their 10% and 90% points. Its count includes its share of the bonds, so a formally empty shell has one too.", "In our tests against measurement (in arXiv:1505.05245 and arXiv:2007.11150), r²SCAN put the d states of Zn and Cd 1.6 to 3.2 eV too high.", "Energies are from the valence-band top, and states are counted down to −12 eV, or −17 for Zn 3d and S 3p. A shell may have gaps between its marks, so its centre is a mean and needn't be a level. Weight in a distant band can pull a mark far out, and the centre too.", "The shares of the highest filled and the lowest empty state are means over any states that are degenerate with them. Those within 0.3 eV can differ, since a flatter band nearby can outweigh that state.", "The remaining notes are on the crystal's structure and ground state.", "r²SCAN can choose the wrong magnetic order, or give one to a crystal that really has none."], "caution": "Some of these results are doubtful; see the notes after them.", "values": {"filled_shells": {"Zn 3d": {"electrons_per_atom": 10.0, "centre_eV": -6.32, "lower_mark_eV": -6.6, "upper_mark_eV": -5.4}, "Mn 3d": {"electrons_per_atom": 5.3, "centre_eV": -2.24, "lower_mark_eV": -3.8, "upper_mark_eV": -0.4}, "S 3p": {"electrons_per_atom": 5.2, "centre_eV": -2.79, "lower_mark_eV": -5.7, "upper_mark_eV": -0.9}}, "shares_within_0.3_eV_of_the_valence_band_top_percent": {"S 3p": 65, "Mn 3d": 27, "Zn 3d": 4, "the rest": 4}, "shares_within_0.3_eV_of_the_conduction_band_bottom_percent": {"Mn 3d": 45, "S 3p": 4, "the rest": 51}, "shares_of_the_highest_filled_state_percent": {"S 3p": 70, "Mn 3d": 22, "Zn 3d": 5, "the rest": 3}, "shares_of_the_lowest_empty_state_percent": {"Mn 3d": 4, "S 3p": 1, "the rest": 95}}, "structure": {"cell": {"a": 12.731, "b": 3.821, "c": 9.411, "beta": 119.36}, "sites": [["Zn", "2a", 0, 0, 0], ["Zn", "2a", 0.1998, 0, 0.7963], ["Zn", "2a", 0.403, 0, 0.606], ["Zn", "2a", 0.6042, 0, 0.4028], ["Mn", "2a", 0.8016, 0, 0.2006], ["S", "2a", 0.0068, 0, 0.2525], ["S", "2a", 0.1969, 0, 0.0427], ["S", "2a", 0.4002, 0, 0.8524], ["S", "2a", 0.6003, 0, 0.6488], ["S", "2a", 0.804, 0, 0.4582]], "relaxed_in": "r²SCAN", "starting_structure": "a guess, made by putting other elements into another crystal's structure, and relaxing or resizing it with learned potentials"}, "ground_state": {"method": "r²SCAN", "program": "our DFT code", "energy_above_hull_meV_per_atom": 9, "magnetic_order": "antiferromagnetic"}, "notes_on_the_results": {"notes": ["The rest of the states lies in shells that aren't named, such as most elements' outer s, or in no orbital, as between the atoms. At the conduction-band bottom it is so large that the named shells are a poor description. Most metals' empty p shells aren't projected on, so their neighbours' counts and shares take in part of that weight.", "The remaining notes are on the crystal's structure and ground state.", "Without a U, the gap in r²SCAN of a compound with moments on an open d shell can be several times too narrow."]}, "run_times": {"this_property": ["Our DFT code, r²SCAN single point with density of states (20 atoms, 48 k-points, 504-point k-mesh for the density of states, spin-polarised): 4.0 min on 16 vCPUs (AMD EPYC)."]}}